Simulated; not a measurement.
{"formula": "YAgS2", "space_group": "Pnma", "property": "effective masses", "method": {"name": "r²SCAN without spin–orbit coupling or phonons, as the bare bands' conductivity masses, averaged over each edge's carriers at 300 K", "program": "The DFT code and BoltzTraP2 26.3.1", "known_error": "In our tests against HSE06 with spin–orbit coupling, r²SCAN's mean masses were 8% off for the electrons of 12 semiconductors and 13% off for the holes of nine, which were mostly too light."}, "notes": ["A carrier's mass is the harmonic mean over directions.", "The distance to the next band is the least at one k-point, among the states within 0.1 eV of the edge.", "Coordinates of k are in the reciprocal axes of the conventional cell.", "The remaining notes are on the crystal's structure and ground state.", "r²SCAN puts Cu's and Ag's filled d levels too high, so such a compound's gap is typically 0.6 to 1.1 eV too narrow, and can close."], "structure": {"cell": {"a": 7.06, "b": 3.761, "c": 12.424}, "sites": [["Ag", "4c", 0.0919, 0.25, 0.0738], ["Y", "4c", 0.3748, 0.25, 0.8487], ["S", "4c", 0.1898, 0.25, 0.5075], ["S", "4c", 0.3934, 0.25, 0.2584]], "relaxed_in": "r²SCAN", "starting_structure": "a calculated one from the Alexandria database"}, "values": {"electron_mass_mₑ": 0.57, "electron_masses_by_direction_mₑ": {"along b": 0.46, "along a": 0.6, "along c": 0.7}, "electron_density_of_states_mass_mₑ": 0.56, "effective_density_of_conduction_states_at_300_K_per_cm3": 1e+19, "conduction_bottom_at": "Γ", "distance_to_the_next_conduction_band_eV": 0.24, "hole_mass_mₑ": 0.8, "hole_masses_by_direction_mₑ": {"along a": 0.53, "along b": 0.73, "along c": 1.9}, "hole_density_of_states_mass_mₑ": 2.5, "effective_density_of_valence_states_at_300_K_per_cm3": 1e+20, "valence_top_at": "near k = (0.22, 0.22, 0)", "distance_to_the_next_valence_band_eV": 0.09}, "ground_state": {"method": "r²SCAN", "program": "dft", "energy_above_hull_meV_per_atom": 44, "magnetic_order": "none"}, "notes_on_the_results": {"notes": ["The remaining notes are on the crystal's structure and ground state.", "The crystal lies 44 meV per atom above another structure of this formula, one built by analogy with a form of YCuS₂, in space group Pnma too but with its atoms arranged differently."]}, "run_times": {"this_property": ["r²SCAN single point with band energies, 6 runs (16 atoms, 30 k-points): from 8 s (bands at 42 k-points) to 38 s (bands at 320 k-points) on 16 vCPUs (AMD EPYC), summing to 1.9 min.", "r²SCAN single point with band energies (16 atoms, 30 k-points, bands at 1 k-point): 9 s on 4 vCPUs (AMD EPYC).", "BoltzTraP2, band interpolation and Boltzmann transport (16 atoms, 6 bands, 571 irreducible k-points): 18 s on 4 vCPUs (AMD EPYC).", "Together these used 33 vCPU-minutes."]}}